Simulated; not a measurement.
{"material": "amorphous Bi₃₉Ta₃₃Hf₂₈ oxide", "nominal_atomic_percent": {"Bi": 13.13, "Hf": 9.43, "O": 66.33, "Ta": 11.11}, "how_its_cells_were_made": "The learned potential PET-MAD-S 1.6 cooled 6 melts of about 99 atoms (starting temperature 4400 to 4500 K) at 97 to 99 K/ps, with its pressure corrected to DFT's, to 45% of their starting temperature, and then to 300 K in a few ps. VASP, in r²SCAN+rVV10 without spin, then relaxed each glass's atoms and volume at 0 K. Springs kept the hot anions from pairing. So fast a quench leaves more disorder than a real glass has, and the composition may really crystallise or unmix.", "cell": "Number 2 of 6. One cell's values scatter about the glass's.", "atoms_in_the_cell": {"Bi": 13, "Hf": 10, "O": 67, "Ta": 11}, "structure": {"method": "A learned potential's quench, last relaxed in r²SCAN+rVV10 by our DFT code.", "cubic_cell_side_angstrom": 11.413, "positions_angstrom": {"Bi": [[8.09, 5.75, 6.21], [10.78, 11.01, 2.84], [4.79, 7.61, 5.22], [2.84, 5.36, 2.35], [5.41, 9.02, 1.59], [5.35, 2.48, 1.09], [9.24, 3.51, 1.71], [3.88, 1.16, 8.43], [1.74, 4.02, 9.7], [5.55, 8.62, 8.69], [0.11, 8.27, 5.41], [7.08, 0.92, 5.12], [8.23, 7.77, 10.65]], "Hf": [[10.42, 7.4, 2.25], [2.3, 1.68, 3.5], [6.71, 6.05, 2.62], [9.95, 9.75, 7.66], [2.33, 0.54, 0.46], [4.37, 5.39, 8.05], [2.26, 4.03, 5.78], [6.66, 3.22, 7.82], [1.77, 8.48, 0.95], [11.19, 7.38, 9.48]], "O": [[9.89, 4.21, 7.46], [0.35, 10.77, 8.14], [9.34, 0.26, 1.3], [7.02, 7.66, 5.78], [1.11, 0.79, 2.08], [7.03, 1.22, 7.49], [2.66, 10.8, 6.74], [9.68, 4.22, 11.26], [5.49, 10.88, 8.85], [7.99, 3.35, 6.24], [4.74, 5.64, 3.31], [2.88, 10.15, 0.88], [9.25, 6.27, 9.23], [5.71, 6.1, 9.61], [0.98, 6.97, 2.16], [0.96, 3.32, 3.15], [9.98, 7.38, 0.3], [1.95, 2.0, 5.62], [10.99, 10.5, 5.88], [1.52, 11.29, 4.5], [5.48, 2.72, 5.96], [9.1, 1.34, 5.04], [4.12, 5.01, 5.99], [10.93, 1.6, 6.94], [5.88, 2.81, 3.17], [1.77, 5.55, 4.49], [6.08, 7.01, 0.94], [7.43, 1.05, 10.53], [7.65, 10.36, 4.34], [3.17, 5.75, 9.84], [0.09, 9.35, 1.7], [3.37, 1.91, 1.68], [3.59, 1.26, 10.47], [11.38, 8.05, 7.61], [4.02, 0.5, 3.98], [9.91, 8.96, 3.57], [7.52, 9.99, 10.36], [4.47, 4.7, 0.67], [7.97, 3.58, 9.23], [3.12, 8.91, 3.97], [4.97, 9.73, 5.81], [4.64, 8.34, 10.56], [7.46, 4.56, 1.62], [6.23, 0.37, 1.51], [6.17, 8.12, 3.45], [2.39, 4.45, 7.75], [9.68, 3.88, 4.29], [3.41, 3.43, 4.06], [4.22, 7.37, 7.53], [6.38, 5.19, 7.32], [0.64, 0.54, 10.77], [6.8, 5.15, 4.53], [9.4, 8.44, 5.98], [0.21, 5.4, 9.51], [9.75, 8.83, 9.47], [1.66, 1.45, 8.27], [1.22, 8.1, 10.56], [7.94, 10.01, 7.67], [7.54, 9.36, 1.33], [10.43, 5.2, 2.22], [11.02, 2.84, 9.44], [4.81, 3.34, 8.63], [0.2, 3.97, 5.71], [10.69, 6.56, 4.38], [9.5, 0.24, 8.91], [8.41, 7.06, 3.06], [3.4, 7.19, 1.16]], "Ta": [[9.87, 2.93, 5.99], [0.99, 0.35, 6.42], [11.38, 4.8, 3.91], [7.71, 11.16, 0.57], [5.24, 3.92, 4.58], [9.67, 4.39, 9.4], [8.11, 8.6, 4.4], [3.44, 10.45, 4.95], [7.41, 11.36, 8.9], [11.3, 0.98, 9.15], [4.57, 6.34, 11.07]]}}, "density": {"method": "The volume that VASP's r²SCAN+rVV10 gave after the learned potential's quench.", "known_error": "It was 4% from the measured density (root mean square) in 45 oxide glasses and dense films.", "g_per_cm3": 8.45}, "thermal_conductivity": {"method": "Calculated by the harmonic theory of Allen and Feldman, in r²SCAN+rVV10 without spin, by our plane-wave PAW DFT code. That relaxed the cell's atoms again at its volume, to 0.003 eV/Å, and found its force constants by perturbation theory, at 500 eV and Γ. They were interpolated to 4×4×4 wavevectors, with the long-ranged forces of the Born charges. A mode's diffusivity sums its couplings to the others by the heat flux, and we gave that sum's delta function a Gaussian's standard deviation of 0.97 meV, which is four spacings of the lower half of the modes. The modes have Bose–Einstein statistics, and the structure is frozen at every temperature. Anharmonicity, the long free paths of sound waves, any electrons' heat and a film's interfaces are left out.", "known_error": "It usually reads low, and it failed its check on films. For about 55 bulk oxide glasses at room temperature, it gave a median 0.8 of the measured value, and 0.65 to 1.1 for eight in ten. About a quarter of those were measured as diffusivities, which we multiplied by our own heat capacities. For 19 oxide and nitride films the median was 0.8 too, but that range was 0.5 to 1.6, and it predicted the changes between one laboratory's films no better than assuming none. In–Zn and In–Ga–Zn oxides read 0.45 to 0.75, and no oxide of Hf or Zr could be checked. Other temperatures are nearly unchecked, and the cold values can be much lower still, as Si₃N₄'s was at 100 K.", "at_300_k_w_per_m_k": 0.605, "along_x_y_and_z_at_300_k_w_per_m_k": [0.61, 0.608, 0.597], "by_temperature_w_per_m_k": {"100 K": 0.306, "150 K": 0.415, "200 K": 0.499, "250 K": 0.56, "300 K": 0.605, "400 K": 0.661, "500 K": 0.693, "600 K": 0.712}}, "dielectric_response": {"method": "Perturbation theory in r²SCAN+rVV10 by our DFT code, on a shifted 2×2×2 mesh, with the ions' part from the harmonic modes at Γ. One soft mode can dominate that part in a cell.", "known_error": "These weren't themselves checked against measurements. In 356 oxide cells both constants were a median 2% above those of a method in VASP, whose static constant erred by about 25% against measured oxides. That one was 1.6 to 1.8 times too high for five of nine films with much La or Zr, and only 0.4 to 0.6 of the four highest measured constants, those of Nb₂O₅, SrTa₂O₆, LaLuO₃ and a bismuth borate.", "electronic_dielectric_constant": 4.62, "static_dielectric_constant": 26.3, "mean_born_charges_e": {"Bi": 4.27, "Hf": 5.04, "O": -2.55, "Ta": 5.91}}, "run_times": ["r²SCAN+rVV10 relaxation, perturbation theory with a field and Allen–Feldman sums in our DFT code (101 atoms): 780 s on 16 vCPUs (AMD EPYC)."]}